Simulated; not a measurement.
{"formula": "RbAuPaTe3", "space_group": "Cmcm", "property": "Mössbauer parameters", "of": {"nucleus": "197Au"}, "method": {"name": "r²SCAN+rVV10", "program": "dft", "known_error": "Those of linear gold(I) were 11 to 38% too small, and those of square-planar gold(III) up to 1.9 mm/s off, most of all where the measured one is near zero. These runs use the DFT code's usual PAW data, as the ground state did."}, "notes": ["The hyperfine field rests on the calculated magnetic order, leaves out its orbital and dipolar parts, which can be as large, and isn't given as a value. It has hardly been tested at this nucleus, and may be several times off.", "Spin–orbit coupling is left out, which can move the gradients at and beside Au, Pa and Te. In our tests it moved some heavy elements' by next to nothing, and Bi's in Bi₂Se₃ by over half.", "The gradients are those of the magnetic state, whose order, uneven filling of the orbitals or slight distortion can give a site a gradient or an asymmetry that the structure's symmetry forbids.", "The remaining notes are on the crystal's structure and ground state.", "Few compounds of Pa have been made, so a missing competing phase is likelier than usual.", "A partly filled 5f shell has several states in r²SCAN, and a calculation can end in one that is up to 0.1 eV per atom above the lowest, with another gap and another ranking of the magnetic orders.", "With moments on an open 5f shell, the gap in r²SCAN+rVV10 was typically one to two thirds of HSE06's in our tests, both without spin–orbit coupling, which may narrow them.", "With spin–orbit coupling a gap in r²SCAN+rVV10 is usually too narrow, so it needn't be nearer the real one than the gap without.", "r²SCAN+rVV10 can choose the wrong magnetic order, or give one to a crystal that really has none."], "caution": "The crystal's structure or ground state is in some doubt; see the notes after the results.", "structure": {"cell": {"a": 4.435, "b": 15.92, "c": 11.471}, "sites": [["Rb", "4c", 0, 0.2469, 0.25], ["Au", "4c", 0, 0.5367, 0.25], ["Pa", "4a", 0, 0, 0], ["Te", "4c", 0, 0.9285, 0.25], ["Te", "8f", 0, 0.3676, 0.5501]], "relaxed_in": "r²SCAN+rVV10", "starting_structure": "a guess, made by putting other elements into another crystal's structure, and relaxing or resizing it with learned potentials"}, "values": {"sites": {"Au": {"isomer_shift_mm_per_s": null, "quadrupole_splitting_mm_per_s": -0.53, "Vzz_1e21_V_per_m2": -4.96, "asymmetry": 0.05, "Vzz_axis": "along c", "contact_hyperfine_field_T": null}}}, "ground_state": {"method": "r²SCAN+rVV10", "program": "dft", "energy_above_hull_meV_per_atom": 0, "magnetic_order": "antiferromagnetic"}, "notes_on_the_results": {"notes": ["The parameters are for atoms at rest. Velocities are for the γ ray of 77.3 keV. The splitting has the sign of eQVzz, for the ground level's tabulated quadrupole moment Q of +547 mb (Stone, IAEA, INDC(NDS)-0833, 2021).", "At Au the isomer shift comes out as −0.44 mm/s.", "At Au the calculation gives a contact hyperfine field of zero.", "By Löwdin's projections in the DFT code, Au's d orbitals hold 9.74 electrons, and dxy + dx²−y² − (dxz + dyz)/2 − dz² is +0.05, with z along the axis of Vzz. These counts move charge from anions to cations, so they compare only between sites with like neighbours, and to about 0.03 electron. A positive imbalance makes Vzz more positive, but uneven p orbitals, which aren't counted, often outweigh it.", "The isomer shift is against a source in Pt, from the density at the nucleus by a straight line that is fitted to the measured shifts of 12 sites. It misses those by nearly a fifth of their range, so the shift isn't given as a value.", "The remaining notes are on the crystal's structure and ground state.", "The ground state's moments on protactinium are the spins alone, without the orbital moments that spin–orbit coupling brings. The real moments on protactinium, and their order, may be quite different, or they may vanish.", "The ground state's band edges weren't searched for again with spin–orbit coupling, so its gap with that may be too wide."]}, "run_times": {"this_property": ["r²SCAN+rVV10 single point with electric field gradients (24 atoms, 60 k-points, spin-polarised): 3.0 min on 16 vCPUs (Intel Xeon).", "r²SCAN+rVV10 single point (24 atoms, 60 k-points, spin-polarised): 8.2 min on 32 vCPUs (Intel Xeon).", "Together these used 5.2 vCPU-hours."]}}